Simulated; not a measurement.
{"formula": "HfZr5N3", "space_group": "Cmmm", "property": "relaxed structure and formation energy", "method": {"name": "r²SCAN", "program": "dft", "known_error": "On compounds other than oxides and halides in our tests, it missed measured formation enthalpies by 0.06 eV per atom and volumes by 1.6% on average. Its competing phases and elements may have used any of our builds. Put on one zero, their energies agreed within 0.13 meV per atom in nine of ten, but about one magnetic run in fifty ended in another state."}, "notes": ["A learned potential took the relaxation's first steps, and DFT finished it. No distortion of lower symmetry was looked for, except any that an order of spins or orbitals brings, so the crystal may be unstable against one.", "The values with spin–orbit coupling rest on a further run, with no atom moved. All the others leave it out.", "The hull is built from a list of measured and predicted phases of these elements, in the same method. Most of those were relaxed by a learned potential and then loosely by DFT, which in a few left the potential's cell as it was.", "In our tests the cohesive energies of 22 transition metals missed by 0.4 eV per atom on average, and a compound carries its elements' errors in proportion.", "The states at the Fermi level are averaged over about 0.1 eV.", "A label such as Zr1 counts that element's sites, in the structure's order.", "The formation energy is relative to hcp Hf, ω-Zr (lower in r²SCAN than its usual form) and N₂ molecules.", "Our list of phases has no other structure of this formula, so none was compared."], "structure": {"cell": {"a": 7.662, "b": 22.836, "c": 3.294}, "sites": [["Hf", "4i", 0, 0.0984, 0], ["Zr", "4h", 0.2039, 0, 0.5], ["Zr", "4i", 0, 0.2341, 0], ["Zr", "4i", 0, 0.4321, 0], ["Zr", "8q", 0.2038, 0.3336, 0.5], ["N", "2a", 0, 0, 0], ["N", "2c", 0.5, 0, 0.5], ["N", "4i", 0, 0.333, 0], ["N", "4j", 0, 0.1646, 0.5]], "relaxed_in": "r²SCAN", "before_relaxation": {"source": "a calculated one from the Alexandria database", "space_group": "Cmmm", "cell": {"a": 7.708, "b": 22.871, "c": 3.311}, "sites": [["Hf", "4i", 0, 0.0981, 0], ["Zr", "4h", 0.2051, 0, 0.5], ["Zr", "4i", 0, 0.234, 0], ["Zr", "4i", 0, 0.4317, 0], ["Zr", "8q", 0.2048, 0.3335, 0.5], ["N", "2a", 0, 0, 0], ["N", "2c", 0.5, 0, 0.5], ["N", "4i", 0, 0.3328, 0], ["N", "4j", 0, 0.1639, 0.5]]}}, "values": {"formation_energy_eV_per_atom": -1.375, "energy_above_hull_meV_per_atom": 2, "cohesive_energy_eV_per_atom": 6.84, "band_gap_eV": 0.0, "states_at_fermi_level_per_eV_per_atom": 0.42, "unenhanced_sommerfeld_coefficient_mJ_per_K2_per_mol_of_atoms": 0.99, "density_g_per_cm3": 7.8, "volume_Å3_per_atom": 16.01, "magnetic_order": "none", "formation_energy_with_spin_orbit_eV_per_atom": -1.375, "band_gap_with_spin_orbit_eV": 0.0, "states_at_fermi_level_with_spin_orbit_per_eV_per_atom": 0.42, "dimensions_of_bonding": 3, "is_polar": false, "nearest_neighbours_Å": {"Hf–N": 2.24, "Zr–N": 2.26}, "neighbours": {"Hf": "3 N (2 at 2.24 and 1 at 2.25 Å), 9 Zr (1 at 3.10, 4 at 3.19 and 4 at 3.21 Å) and 2 Hf at 3.29 Å", "Zr1": "3 N at 2.27 Å, 7 Zr (1 at 3.12, 4 at 3.20 and 2 at 3.29 Å) and 4 Hf at 3.19 Å", "Zr2": "3 N (1 at 2.26 and 2 at 2.29 Å), 1 Hf at 3.10 Å and 10 Zr (4 at 3.20, 4 at 3.21 and 2 at 3.29 Å)", "Zr3": "3 N at 2.26 Å and 11 Zr (1 at 3.10, 8 at 3.20 and 2 at 3.29 Å)", "Zr4": "3 N at 2.27 Å, 9 Zr at 3.12 to 3.29 Å and 2 Hf at 3.21 Å", "N1": "2 Hf at 2.25 Å and 4 Zr at 2.27 Å [NHf₂Zr₄ octahedron, angles 87 to 93°]", "N2 and N3": "6 Zr at 2.26 to 2.27 Å [NZr₆ octahedron, angles 87 to 93°]", "N4": "2 Hf at 2.24 Å and 4 Zr (2 at 2.27 and 2 at 2.29 Å) [NHf₂Zr₄ octahedron, angles 86 to 95°]"}, "lowest_mixture_of_other_formulas": [{"formula": "Zr2N", "space_group": "P4_2/mnm", "share_of_atoms": 0.833, "formation_energy_eV_per_atom": -1.38, "structure_is_from": "the Materials Project"}, {"formula": "Hf3N2", "space_group": "R-3m", "share_of_atoms": 0.093, "formation_energy_eV_per_atom": -1.608, "structure_is_from": "the Materials Project"}, {"formula": "Hf3N", "space_group": "P6_322", "share_of_atoms": 0.074, "formation_energy_eV_per_atom": -1.051, "structure_is_from": "Alexandria"}], "energy_above_that_mixture_meV_per_atom": 2}, "notes_on_the_results": {"notes": ["Through its 3 N, Hf shares an edge with 1 Zr, and corners with 3 Hf (Hf–N–Hf 95 to 180°) and 10 Zr. Through its 3 N, each Zr shares edges with 0 to 1 Hf and 0 to 1 Zr, and corners with 0 to 4 Hf and 9 to 13 Zr (Zr–N–Zr 89 to 180°).", "The relaxed crystal is itself among the listed phases, one from Alexandria.", "No lower state came from starting with parallel spins."]}, "run_times": {"relaxation_and_ground_state": ["The learned potential PET-MAD, first guess at the structure, which DFT may not use (18 atoms): 14 s on 4 vCPUs (AMD EPYC).", "r²SCAN single point, 2 runs (18 atoms): 18 s (128 k-points, light settings) and 31 s (35 k-points, spin-polarised) on 4 vCPUs (AMD EPYC).", "r²SCAN single point, 3 runs (18 atoms): from 14 s (128 k-points, spin-polarised, light settings) to 18 s (360 k-points) on 16 vCPUs (AMD EPYC), summing to 49 s.", "r²SCAN relaxation (18 atoms, 144 k-points, 4 steps): 20 s on 16 vCPUs (AMD EPYC).", "r²SCAN single point with band energies (18 atoms, 160 k-points, bands at 130 k-points): 20 s on 16 vCPUs (AMD EPYC).", "r²SCAN single point with density of states (18 atoms, 60 k-points, 480-point k-mesh for the density of states): 16 s on 16 vCPUs (AMD EPYC).", "r²SCAN+SOC single point with density of states (18 atoms, 60 k-points, 480-point k-mesh for the density of states): 48 s on 16 vCPUs (AMD EPYC).", "Together these used 45 vCPU-minutes."]}}